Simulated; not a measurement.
{"formula": "Ag2Zr(SeO3)2F2", "space_group": "Cmce", "property": "point defect", "of": {"defect": "Zr vacancy"}, "method": {"name": "r²SCAN supercell at one k-point, searched from several starting structures in PBEsol, corrected for its size, and set against HSE06's band edges", "program": "VASP 6.6.1, with our DFT code for the band edges and the permittivity, and pydefect 0.10.1 for the correction"}, "notes": ["Charges from +2 to −4 were calculated, in a supercell of 104 atoms whose images lie 9.7 Å apart. There, at one mean-value k-point, away from Γ, VASP relaxed 49 defect structures with PBEsol, and then, with r²SCAN, the best at each charge that the defect held. A relaxation stops, often at its first step in the second functional, once it is predicted to gain under 4 meV more in the first or 8 meV in the second, and that gain is counted. One that runs out of steps may have up to 50 meV left. The size correction (after Kumagai and Oba) uses a static permittivity of 8.8 to 10.7 by axis.", "The remaining notes are on the crystal's structure and ground state.", "r²SCAN puts Cu's and Ag's filled d levels too high, so such a compound's gap is typically 0.8 to 1.5 eV too narrow, and can close."], "caution": "Some of these results are doubtful; see the notes after them.", "structure": {"cell": {"a": 7.404, "b": 31.432, "c": 6.29}, "sites": [["Ag", "8d", 0.2204, 0, 0], ["Ag", "8e", 0.25, 0.2328, 0.25], ["Zr", "8e", 0.25, 0.1193, 0.25], ["Se", "8f", 0, 0.0756, 0.6623], ["Se", "8f", 0, 0.182, 0.8721], ["O", "8f", 0, 0.0243, 0.7364], ["O", "8f", 0, 0.2353, 0.9161], ["O", "16g", 0.183, 0.0741, 0.491], ["O", "16g", 0.1823, 0.1685, 0.0259], ["F", "8f", 0, 0.0933, 0.1215], ["F", "8f", 0, 0.1453, 0.3869]], "relaxed_in": "r²SCAN", "starting_structure": "a measured one from the Crystallography Open Database"}, "values": {"host_band_gap_eV": 3.75, "stable_charges": null, "transition_levels": [{"charges": "-1/-2", "above_valence_band_eV": null, "below_conduction_band_eV": null}, {"charges": "-2/-3", "above_valence_band_eV": null, "below_conduction_band_eV": null}, {"charges": "-3/-4", "above_valence_band_eV": 2.59, "below_conduction_band_eV": 1.16}], "formation_energy_with_fermi_level_at_valence_band_top_eV": {"-1": null, "-2": null, "-3": 8.12, "-4": 10.71}, "formation_energy_with_fermi_level_in_mid_gap_eV": 2.49, "growth_for_these_energies": {"chemical_potentials_from_elements_at_0_K_eV": {"Zr": -9.65}, "in_equilibrium_with": ["solid ZrF₄ from the Materials Project", "solid Zr(SeO₃)₂ (structure by analogy)", "solid AgSe₂ (structure by analogy)", "solid Ag₂Se from the Materials Project"]}, "opposite_growth": {"chemical_potentials_from_elements_at_0_K_eV": {"Zr": -9.11}, "in_equilibrium_with": ["solid ZrF₄ from the Materials Project", "solid Zr(SeO₃)₂ (structure by analogy)", "solid Ag₂Se from the Materials Project", "solid ZrO₂ from the Materials Project"], "adds_to_formation_energy_eV": 0.53}, "unpaired_electrons": {"-2": 0, "-3": 1, "-4": 0}}, "ground_state": {"method": "r²SCAN", "program": "our DFT code", "energy_above_hull_meV_per_atom": 0, "magnetic_order": "none"}, "notes_on_the_results": {"notes": ["Aligned by the mean electrostatic potential, HSE06's valence-band top lies 0.83 eV below r²SCAN's, and its conduction-band bottom 0.44 eV above r²SCAN's, whose gap is 2.48 eV with the supercell's settings. Unless it is said below, a deep level stays put while those edges move, so its depth changes by that edge's shift.", "The level (−1/−2) isn't settled: at a charge of −1, its hole might trap itself in so polar a crystal, and no distortion that would trap it was calculated. It isn't known whether the defect can turn positive.", "At a charge of −4, one Ag atom nearby moves 3.3 Å, into the empty site, and then has 4 F at 2.42 to 2.49 Å and 4 O at 2.43 to 2.57 Å. At a charge of −3, with one unpaired electron and 45% of the atoms' spin on one Ag, one Ag atom nearby moves 3.5 Å, into the empty site, and then has 4 O at 2.25 to 2.30 Å and 4 F at 2.42 to 2.47 Å. At a charge of −2, one Ag atom nearby moves 3.5 Å, into the empty site, and then has 4 O at 2.21 Å and 4 F at 2.43 to 2.48 Å.", "At a charge of 0 it or the atoms near it can rearrange, but the best such structure that was found seems to miss being stable by 0.55 eV (which isn't settled) where it comes nearest: one Ag atom nearby moves 3.4 Å, into the empty site, and then has 4 O at 2.18 to 2.35 Å and 4 F at 2.32 to 2.52 Å.", "By these energies the crystal can't form from F₂ and O₂ at 1000 K and 1 bar (−1.09 eV for F and −1.10 eV for O), so the growth that needs the least of those gases is taken, whether or not it is the best.", "The following capture's numbers are only for information, and aren't settled, since the energy of one of its two charges isn't. At a charge of −2 the defect can capture an electron from the conduction-band bottom, which frees 2.28 eV. The atoms then move, by 2.8 amu^½ Å in mass-weighted distance, and give 0.38 eV to phonons, so the emission peaks at 1.90 eV. Of that relaxation, 0.19 eV is the correction for the cell's size, mostly for the ions' polarisation beyond it. The motion and its forces are only those within the cell. By the forces that set off that motion, the phonons' mean energy is 57 meV. That makes the band 0.35 eV wide at half its height in the cold, and 0.39 eV at 300 K. The classical barrier to capture and the Huang–Rhys factor are too sensitive to the small forces that were left on the initial structure to be given. Any error in HSE06's gap passes into these energies. Stiff modes rule the phonons' mean energy, so a Huang–Rhys factor made from it would be a lower bound. The electron is taken from its band's edge, though by this method it first traps itself in this crystal, by perhaps 0.20 eV, which would lower the zero-phonon line by as much. In our tests in GaN, this method's emission peaks were 0.15 to 0.9 eV too low.", "At a charge of +2, +1, 0 and −2 at least one starting structure didn't settle, or rearranged the whole cell, and is left out. At a charge of −2 or above, the vacancy's holes can bond the anions around it in many ways. So further starting structures brought those anions together, or moved one towards the empty site. The most promising new structures, if any, were also relaxed in r²SCAN, and count where it finds them clearly lower. A still lower one isn't ruled out.", "This method gives each carrier all of its band edge's move from r²SCAN to HSE06, or none of it, though a carrier may really take a part. Carriers that several atoms near the defect share are given none, which may leave the calculated state too low at a charge of +2, −2 and −3. Carriers in a wide orbital are given all of it, which raises the calculated state by 1.7 eV at a charge of +2, and may be too much. So the energy at a charge of +2 or −2 turns on that, and isn't settled. That leaves the list of stable charges and the levels (0/−1), (−1/−2) and (−2/−3) unsettled.", "These further numbers aren't settled. With a calculated band mass of 2.7 free-electron masses, a hydrogen-like model would bind the hole at a charge of −1 by roughly 1.5 eV, though it doesn't hold for so tight an orbit.", "Whether a charge more positive than −1 is stable isn't known, since that turns on an energy that this method can't give.", "These numbers aren't settled, and are only for information. The charges that came out stable are 0, −1, −2, −3 and −4. With the Fermi level at the valence-band top, the formation energy came out at 8.49 eV at a charge of +2, 6.15 eV or less at 0, 6.39 eV or less at −1 and 6.64 eV at −2. A bound isn't a run's energy, but that of the next charge with a weakly bound carrier added. Counted from the valence-band top, the runs put the level (−2/−3) at 1.48 eV.", "With the Fermi level less than 1.08 eV below the conduction-band bottom its energy is below zero, so it would form until it had pushed the Fermi level back.", "The size correction reaches 3.2 eV, so the energy at a charge of −3 and −4 is less sure. At a charge of −4, −3 and −2 it has in effect become Ag on Zr's site beside a vacancy of Ag. No barrier to that change was calculated, so a plain vacancy may persist, with other levels. Only the nearest neighbours are listed, so longer bonds may be left out. HSE06 often makes so wide a gap too narrow, by a few tenths of an eV or, in the widest, by over 2 eV, so levels may lie further from one edge or both than is given, and one just inside the true gap may be missed. The edges' error also passes into the formation energies of charged states, and of those with a shallow or localised carrier."], "on_the_method": {"known_error": "This sort of defect wasn't checked systematically, but donors' levels deeper than 0.1 eV were 0.4 eV from measured ones on average, and anion vacancies' 0.6 eV; formation energies were 0.5 eV off for Schottky and Frenkel pairs, nearly all in halides, and a like calculation of neutral oxygen vacancies was 0.8 eV off."}}, "run_times": {"this_property": ["Our DFT code, r²SCAN single point (52 atoms, 12 k-points): 22 s on 4 vCPUs (AMD EPYC).", "Our DFT code, HSE06 single point (52 atoms, 12 k-points): 2.9 min on 32 vCPUs (AMD EPYC).", "Our DFT code, r²SCAN single point with band energies (52 atoms, 32 k-points, bands at 4 k-points): 14 s on 16 vCPUs (AMD EPYC).", "Our DFT code, r²SCAN DFPT Γ-point phonons, permittivity and Born charges with their ground state (52 atoms, 32 k-points, further k-points of its own for the field's response): 7.3 min on 16 vCPUs (AMD EPYC).", "pydefect, finite-size charge corrections, 55 runs: 2 to 4 s each on 4 vCPUs, summing to 2.3 min.", "Its runs, timed or not, include those on the perfect crystal, and any on an element, but not those behind its hull of competing phases."]}}